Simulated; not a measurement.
{"formula": "Ti9ZnGa2", "space_group": "P4/mmm", "property": "electric field gradients and quadrupole couplings", "method": {"name": "r²SCAN", "program": "dft", "known_error": "In our tests on 74 crystals, none a known magnet or with a U, 83 quadrupole couplings lay typically 10% from the measured ones, but small ones can be far off, and in four salts with nearly degenerate d orbitals Fe's Mössbauer splittings were mostly 1.6 to 3 times too large."}, "notes": ["The gradients are for atoms at rest. Vzz is the tensor's principal value of largest size. A coupling is the size of eQVzz/h, for the isotope's tabulated quadrupole moment Q (Stone, IAEA, INDC(NDS)-0833, 2021). A site's number counts its element's sites in the structure's order.", "The gradients are those of the magnetic state, whose order, uneven filling of the orbitals or slight distortion can give a site a gradient or an asymmetry that the structure's symmetry forbids. Where it makes a site's atoms differ, the largest is given. An NQR line leaves out the hyperfine field of that order, which would split it.", "The remaining notes are on the crystal's structure and ground state.", "r²SCAN can give a metal moments that are too large, or that the real one lacks, and can choose the wrong order."], "caution": "Some of these results are doubtful; see the notes after them.", "structure": {"cell": {"a": 4.027, "c": 11.965}, "sites": [["Ti", "1a", 0, 0, 0], ["Ti", "2e", 0, 0.5, 0.5], ["Ti", "2g", 0, 0, 0.3327], ["Ti", "4i", 0, 0.5, 0.167], ["Zn", "1c", 0.5, 0.5, 0], ["Ga", "2h", 0.5, 0.5, 0.3325]], "relaxed_in": "r²SCAN", "starting_structure": "a calculated one from the Alexandria database"}, "values": {"sites": {"Ti1": {"Vzz_1e21_V_per_m2": -1.15, "asymmetry": 0.0, "isotope": "49Ti", "quadrupole_coupling_size_MHz": 6.87, "highest_NQR_line_MHz": 1.47}, "Ti2": {"Vzz_1e21_V_per_m2": -2.87, "asymmetry": 0.25, "isotope": "49Ti", "quadrupole_coupling_size_MHz": 17.1, "highest_NQR_line_MHz": 3.65}, "Ti3": {"Vzz_1e21_V_per_m2": -2.75, "asymmetry": 0.0, "isotope": "49Ti", "quadrupole_coupling_size_MHz": 16.4, "highest_NQR_line_MHz": 3.52}, "Ti4": {"Vzz_1e21_V_per_m2": -1.89, "asymmetry": 0.39, "isotope": "49Ti", "quadrupole_coupling_size_MHz": 11.3, "highest_NQR_line_MHz": 2.39}, "Zn": {"Vzz_1e21_V_per_m2": -0.18, "asymmetry": 0.0, "isotope": "67Zn", "quadrupole_coupling_size_MHz": 0.532, "highest_NQR_line_MHz": 0.16}, "Ga": {"Vzz_1e21_V_per_m2": -0.48, "asymmetry": 0.0, "Vzz_axis": "along c", "isotope": "69Ga", "quadrupole_coupling_size_MHz": 1.98, "highest_NQR_line_MHz": 0.99}}}, "ground_state": {"method": "r²SCAN", "program": "dft", "energy_above_hull_meV_per_atom": 10, "magnetic_order": "antiferromagnetic"}, "notes_on_the_results": {"notes": ["By Löwdin's projections, Ga's p orbital along the axis of Vzz holds 1.00 electrons, and the two across it 0.97 each on average. These counts move charge from anions to cations, so they compare only between sites with like neighbours, and to about 0.03 electron. In our tests an imbalance of under 0.2 electron followed the gradient poorly.", "At Ti1, Ti2, Ti3, Ti4 and Zn, a coarser mesh of k-points may change the gradient by up to a quarter, or by 0.04 × 10²¹ V/m² where it is small."]}, "run_times": {"this_property": ["r²SCAN single point with electric field gradients, 2 runs (24 atoms, spin-polarised): 63 s (288 k-points) and 73 s (484 k-points) on 16 vCPUs (AMD EPYC).", "r²SCAN single point (24 atoms, 242 k-points, spin-polarised): 81 s on 16 vCPUs (AMD EPYC).", "Together these used 58 vCPU-minutes."]}}